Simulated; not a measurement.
{"formula": "Pd8Ga2Al", "space_group": "Immm", "property": "plasma frequency and Fermi velocity", "method": {"name": "r²SCAN", "program": "The DFT code and BoltzTraP2 26.3.1", "known_error": "In our tests on 28 metals, its plasma frequencies missed the measured ones by 13% in the median and were mostly too high, most of all in the magnets Fe and FeSn, at 1.7 and 2.6 times the measured."}, "notes": ["BoltzTraP2 interpolated the bands from 1513 irreducible k-points. The sums over the Fermi surface are at 300 K, without spin–orbit coupling. The plasma frequency is Drude's, unscreened. All electrons are taken to have one mean free path λ, which isn't calculated. Correlations that make electrons heavier are left out."], "structure": {"cell": {"a": 4.056, "b": 6.926, "c": 11.69}, "sites": [["Pd", "4g", 0, 0.3066, 0], ["Pd", "4i", 0, 0, 0.1411], ["Pd", "8l", 0, 0.2245, 0.339], ["Ga", "4j", 0.5, 0, 0.3108], ["Al", "2b", 0, 0.5, 0.5]], "relaxed_in": "r²SCAN", "starting_structure": "a calculated one from the Alexandria database"}, "values": {"plasma_frequency_eV": 4.73, "rms_fermi_velocity_1e5_m_per_s": 6.36, "resistivity_times_mean_free_path_1e-16_ohm_m2": 15.0, "lowest_plasma_frequency_eV": 4.25, "highest_plasma_frequency_eV": 5.08, "resistivity_times_mean_free_path_along_best_axis_1e-16_ohm_m2": 13.7, "resistivity_times_mean_free_path_along_worst_axis_1e-16_ohm_m2": 18.4}, "ground_state": {"method": "r²SCAN", "program": "dft", "energy_above_hull_meV_per_atom": 32, "magnetic_order": "none"}, "notes_on_the_results": {"notes": ["The plasma frequency is 5.08 eV along a, 4.82 along b and 4.25 along c, with a root mean square of 4.73. On their own k-mesh, these sums have 0.32 states per eV and atom at the Fermi level.", "The resistivity times λ is 13.7 × 10⁻¹⁶ Ω m² along a, 13.9 along b and 18.4 along c, with a harmonic mean of 15.0."]}, "run_times": {"this_property": ["r²SCAN single point with band energies, 8 runs (11 atoms, 300 k-points): from 12 s (bands at 320 k-points) to 53 s (bands at 756 k-points) on 16 vCPUs, summing to 4.0 min.", "BoltzTraP2, band interpolation and Boltzmann transport, 4 runs (11 atoms, 5 bands): from 9 s (560 irreducible k-points) to 22 s (1,513 irreducible k-points) on 4 vCPUs (AMD EPYC), summing to 54 s.", "Together these used 67 vCPU-minutes."]}}